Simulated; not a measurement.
{"formula": "AgNb(PO4)2", "space_group": "C2/m", "property": "point defect", "of": {"defect": "Nb on Ag's site"}, "method": {"name": "r²SCAN supercell at one k-point, searched from several starting structures in PBEsol, corrected for its size, and set against HSE06's band edges", "program": "VASP 6.6.1, with our DFT code for the band edges and the permittivity, and pydefect 0.10.1 for the correction"}, "notes": ["Charges from +4 to +2 were calculated, in a supercell of 48 atoms whose images lie 9.6 Å apart. There, at one mean-value k-point, away from Γ, VASP relaxed seven defect structures with PBEsol, and then, with r²SCAN, the best at each charge that the defect held. A relaxation stops, often at its first step in the second functional, once it is predicted to gain under 4 meV more in the first or 8 meV in the second, and that gain is counted. One that runs out of steps may have up to 50 meV left. The size correction (after Kumagai and Oba) uses a static permittivity of 7.0 to 11.9 by axis.", "The remaining notes are on the crystal's structure and ground state.", "r²SCAN puts Cu's and Ag's filled d levels too high, so such a compound's gap is typically 0.8 to 1.5 eV too narrow, and can close."], "caution": "Some of these results are doubtful; see the notes after them.", "structure": {"cell": {"a": 8.635, "b": 5.275, "c": 8.038, "beta": 98.95}, "sites": [["Ag", "2a", 0, 0, 0], ["Nb", "2c", 0, 0, 0.5], ["P", "4i", 0.3177, 0, 0.2892], ["O", "4i", 0.1997, 0, 0.4176], ["O", "4i", 0.2401, 0, 0.1112], ["O", "8j", 0.076, 0.2647, 0.6672]], "relaxed_in": "r²SCAN", "starting_structure": "a calculated one from the Alexandria database"}, "values": {"stable_charges": null, "transition_levels": null, "formation_energy_with_fermi_level_at_valence_band_top_eV": null, "formation_energy_with_fermi_level_in_mid_gap_eV": null}, "ground_state": {"method": "r²SCAN", "program": "our DFT code", "energy_above_hull_meV_per_atom": 16, "magnetic_order": "none"}, "notes_on_the_results": {"notes": ["The band edges are HSE06's, by our DFT code, 3.0 eV apart. Aligned by the mean electrostatic potential, HSE06's valence-band top lies 0.82 eV below r²SCAN's, and its conduction-band bottom 0.36 eV above r²SCAN's, whose gap is 1.81 eV with the supercell's settings. Unless it is said below, a deep level stays put while those edges move, so its depth changes by that edge's shift.", "The defect's levels aren't settled, since at a charge of +4 and +2 the whole cell rearranged. Started from the same rearrangement, the perfect supercell gains nothing that matters in PBEsol, so the rearrangement is the defect's own, and reaches too far for this cell.", "These further numbers aren't settled. States at a charge of +4 and +2 aren't counted, since the whole cell rearranged. If they are counted, then by r²SCAN's own states, at +4 and +2, (+4/+2) lies 1.08 eV below the conduction-band bottom. The formation energy in mid-gap is then 5.69 eV, under the conditions of growth that favour the defect most."], "on_the_method": {"known_error": "This sort of defect wasn't checked systematically, but donors' levels deeper than 0.1 eV were 0.4 eV from measured ones on average, and anion vacancies' 0.6 eV; formation energies were 0.5 eV off for Schottky and Frenkel pairs, nearly all in halides, and a like calculation of neutral oxygen vacancies was 0.8 eV off."}}, "run_times": {"this_property": ["Our DFT code, r²SCAN single point (12 atoms, 63 k-points): 8 s on 4 vCPUs (Intel Xeon).", "Our DFT code, HSE06 single point with band energies (12 atoms, 63 k-points, bands at 5 k-points): 1.8 min on 16 vCPUs (Intel Xeon).", "Our DFT code, r²SCAN single point with band energies (12 atoms, 108 k-points, bands at 4 k-points): 8 s on 4 vCPUs (Intel Xeon).", "Our DFT code, r²SCAN DFPT Γ-point phonons, permittivity and Born charges with their ground state (12 atoms, 96 k-points, further k-points of its own for the field's response): 28 s on 16 vCPUs (AMD EPYC).", "pydefect, finite-size charge corrections, 9 runs: 2 to 3 s each on 4 vCPUs (Intel Xeon), summing to 19 s.", "Its runs, timed or not, include those on the perfect crystal, and any on an element, but not those behind its hull of competing phases."]}}